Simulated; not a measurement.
{"formula": "Ba2AuAs", "space_group": "Fm-3m", "property": "Seebeck coefficient against doping and temperature", "of": {"carriers": "electrons"}, "method": {"name": "Boltzmann equation at a constant relaxation time, on r²SCAN's bands with spin–orbit coupling and without rVV10", "program": "The DFT code and BoltzTraP2 26.3.1", "known_error": "In our tests on 18 doped crystals with gaps under 1 eV in r²SCAN, it missed 76 measured coefficients by 24 μV/K in the median, and nine in ten by under 100."}, "notes": ["BoltzTraP2 interpolated the bands from 239 k-points that symmetry leaves distinct, and misses further points near the edges by about 1 meV.", "Each mass is that of one parabolic band with as many electrons and the same conductivity or Seebeck coefficient. Those are of the electrons alone, and count the undoped crystal's own among them.", "While one sign of carrier conducts, the coefficient depends on how the relaxation time changes with energy, and not on its length. The second set of values has scattering in proportion to the density of states, which in doped crystals missed measurements by more, nearly always falling short, and sometimes had the wrong sign.", "The highest power factor is sought among the dopings of 10¹⁷ to 10²¹ per cm³ that give the coefficient the carriers' own sign, and leave the Fermi level within 0.5 eV of the gap.", "Doping only moves the Fermi level in the static crystal's bands, which is crude at 10²¹ per cm³. Phonon drag and polarons are left out, and whether the crystal can be so doped or so heated isn't calculated."], "caution": "Some of these results are doubtful; see the notes after them.", "values": {"net_doping_per_cm3": [1e+18, 1e+19, 1e+20, 1e+21], "seebeck_coefficient_microvolt_per_K": {"300 K": [-466, -272, -105, -31], "600 K": [-556, -363, -178, -59], "900 K": [-289, -406, -230, -84]}, "seebeck_coefficient_with_scattering_by_density_of_states_microvolt_per_K": {"300 K": [-412, -221, -67, 14], "600 K": [-500, -305, -123, 11], "900 K": [-402, -349, -164, -5]}, "conductivity_over_relaxation_time_1e18_per_ohm_m_s": {"300 K": [0.16, 1.6, 15, 100], "600 K": [0.15, 1.5, 14, 93], "900 K": [0.33, 1.3, 12, 82]}, "undoped_seebeck_coefficient_microvolt_per_K": {"600 K": -237, "900 K": -149}, "undoped_seebeck_coefficient_with_scattering_by_density_of_states_microvolt_per_K": {"600 K": -513, "900 K": -357}, "undoped_conductivity_over_relaxation_time_1e18_per_ohm_m_s": {"600 K": 0.013, "900 K": 0.28}, "undoped_carriers_of_each_sign_per_cm3": {"600 K": 5.9e+16, "900 K": 1.5e+18}, "fermi_level_above_the_conduction_band_bottom_eV": {"300 K": [-0.08, -0.01, 0.08, 0.34], "600 K": [-0.21, -0.09, 0.06, 0.32], "900 K": [-0.31, -0.19, 0.01, 0.29]}, "conductivity_mass_in_electron_masses": {"300 K": [0.17, 0.17, 0.19, 0.28], "600 K": [0.19, 0.19, 0.2, 0.3], "900 K": [0.22, 0.22, 0.23, 0.34]}, "seebeck_mass_in_electron_masses": {"300 K": [0.81, 0.81, 0.83, 1.0], "600 K": [0.84, 0.84, 0.85, 0.99], "900 K": [0.88, 0.88, 0.89, 0.98]}, "highest_power_factor_over_relaxation_time_1e10_W_per_m_K2_s": {"300 K": 17, "600 K": 46, "900 K": 75}, "doping_at_that_power_factor_per_cm3": {"300 K": 6e+19, "600 K": 2e+20, "900 K": 3e+20}, "seebeck_coefficient_at_that_power_factor_microvolt_per_K": {"300 K": -141, "600 K": -141, "900 K": -153}, "gap_of_these_bands_eV": 0.77}, "structure": {"cell": {"a": 7.918}, "sites": [["Ba", "8c", 0.25, 0.25, 0.25], ["Au", "4a", 0, 0, 0], ["As", "4b", 0.5, 0.5, 0.5]], "relaxed_in": "r²SCAN+rVV10", "starting_structure": "a calculated one from the Open Quantum Materials Database"}, "ground_state": {"method": "r²SCAN+rVV10", "program": "dft", "energy_above_hull_meV_per_atom": 16, "magnetic_order": "none"}, "notes_on_the_results": {"notes": ["The undoped crystal's own electrons and holes change the coefficient by 10 μV/K or more up to 10¹⁹ per cm³ at 900 K, and the second set's often at heavier doping and lower temperature too. Those values hang on the gap, and on giving electrons and holes the same relaxation time. r²SCAN usually makes a gap too narrow. HSE06 gives these bands a gap of 0.86 eV.", "The bands have a gap of 0.77 eV, against a gap of 0.82 eV without spin–orbit coupling.", "Within 0.3 eV of their bottom, the conduction bands have minima at a point near k = (0.46, 0, 0) (6 valleys). Here k is in the reciprocal axes of the conventional cell. Valleys with a barrier of under 15 meV between them count as one.", "The undoped values hang on the gap, and the coefficient above all on the assumption that electrons and holes have the same relaxation time. At 600 K they hold only for a perfect crystal, since a real one's defects can outnumber so few carriers. At 300 K the gap is too wide for the sums to give them.", "The remaining notes are on the crystal's structure and ground state.", "At its size, the gap in r²SCAN+rVV10 is typically 20 to 40% too narrow, by our tests, and can be under half the real one."]}, "run_times": {"this_property": ["r²SCAN single point, 2 runs (4 atoms): 4 s (4×4×4 k-mesh) and 5 s (7×7×7 k-mesh) on 4 vCPUs (AMD EPYC).", "r²SCAN single point with band energies, 5 runs (4 atoms, 4×4×4 k-mesh): from 4 s (bands at 14 k-points) to 8 s (bands at 71 k-points) on 4 vCPUs (AMD EPYC), summing to 32 s.", "r²SCAN+SOC single point with band energies, 3 runs (4 atoms, 4×4×4 k-mesh): from 10 s (bands at 20 k-points) to 24 s (bands at 68 k-points) on 4 vCPUs (Intel Xeon), summing to 55 s.", "r²SCAN+SOC single point with band energies (4 atoms, 4×4×4 k-mesh, bands at 116 k-points): 12 s on 16 vCPUs (Intel Xeon).", "BoltzTraP2, band interpolation and Boltzmann transport (4 atoms, 5 bands, 239 irreducible k-points): 11 s on 4 vCPUs (Intel Xeon).", "BoltzTraP2, band interpolation and search for valleys (4 atoms, 5 bands, 239 irreducible k-points): 10 s on 4 vCPUs (Intel Xeon).", "Together these used 11 vCPU-minutes."]}}